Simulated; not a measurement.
{"formula": "Ac2O2(O2)", "space_group": "C2/m", "property": "electric field gradients and quadrupole couplings", "method": {"name": "r²SCAN", "program": "dft", "known_error": "In our tests on 74 crystals, 83 quadrupole couplings of various elements lay typically 10% from the measured ones, and within 25% four times in five, though small ones can be far off."}, "notes": ["The gradients are for atoms at rest. Vzz is the tensor's principal value of largest size. A coupling is the size of eQVzz/h, for the isotope's tabulated quadrupole moment Q (Stone, IAEA, INDC(NDS)-0833, 2021). A site's number counts its element's sites in the structure's order.", "We haven't compared a gradient at Ac with measurement, so the known error doesn't cover it.", "The values leave out spin–orbit coupling.", "The remaining notes are on the crystal's structure and ground state.", "The gap in r²SCAN is typically 20 to 30% too narrow, by our tests."], "structure": {"cell": {"a": 7.056, "b": 4.277, "c": 6.908, "beta": 97.45}, "sites": [["Ac", "4i", 0.1999, 0, 0.2326], ["O", "4i", 0.1545, 0, 0.863], ["O", "4i", 0.4307, 0, 0.5729]], "relaxed_in": "r²SCAN", "starting_structure": "a calculated one from the Alexandria database"}, "values": {"sites": {"Ac": {"Vzz_1e21_V_per_m2": 12.9, "asymmetry": 0.26}, "O1": {"Vzz_1e21_V_per_m2": -0.29, "asymmetry": 0.65, "Vzz_axis": "along b", "isotope": "17O", "quadrupole_coupling_size_MHz": 0.176, "highest_NQR_line_MHz": 0.049}, "O2": {"Vzz_1e21_V_per_m2": 29.5, "asymmetry": 0.1, "Vzz_axis": "towards a neighbouring O", "isotope": "17O", "quadrupole_coupling_size_MHz": 18.2, "highest_NQR_line_MHz": 5.46}}}, "ground_state": {"method": "r²SCAN", "program": "dft", "energy_above_hull_meV_per_atom": 0, "magnetic_order": "none"}, "notes_on_the_results": {"notes": ["By Löwdin's projections, O1's p orbital along the axis of Vzz holds 1.62 electrons, and the two across it 1.62 each on average; O2's p orbital along the axis of Vzz holds 1.03 electrons, and the two across it 1.78 each on average. These counts move charge from anions to cations, so they compare only between sites with like neighbours, and to about 0.03 electron. In our tests such counts followed large changes of a gradient, but not always those of about 10%."]}, "run_times": {"this_property": ["r²SCAN single point with electric field gradients (6 atoms, 384 k-points): 17 s on 4 vCPUs (Intel Xeon).", "r²SCAN single point (6 atoms, 384 k-points): 25 s on 4 vCPUs (Intel Xeon).", "Together these used 2.8 vCPU-minutes."]}}